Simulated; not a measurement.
{"formula": "Tl2Cu3(AsF6)F6", "space_group": "R-3m", "property": "band gap", "method": {"name": "HSE06, without phonons or spin–orbit coupling", "program": "dft", "known_error": "In our tests HSE06 and r²SCAN disagreed on which magnets are half-metals, as on Co₂MnSi and Co₂FeSi, and we have no test of one spin's gap against measurement."}, "notes": ["HSE06 exaggerates a metal's splitting of the spins, and can make a half-metal of one that really has no such gap, or no moments.", "The calculation keeps the crystal's symmetry, so it could miss a gap that needs orbitals or charges to order, or atoms to pair.", "The remaining notes are on the crystal's structure and ground state.", "Without a U, r²SCAN+rVV10 can turn an insulating oxide or halide with moments into a metal.", "r²SCAN+rVV10 can give a metal moments that are too large, or that the real one lacks, and can choose the wrong order."], "caution": "The crystal's structure or ground state is in some doubt; see the notes after the results.", "values": {"band_gap_eV": 0.0, "gap_of_one_spin_eV": 4.37, "sizes_of_the_largest_moments_within_atomic_spheres_μB": {"Cu": 0.56}}, "structure": {"cell": {"a": 6.829, "c": 20.721}, "sites": [["Tl", "6c", 0, 0, 0.406], ["Cu", "9d", 0.5, 0, 0.5], ["As", "3a", 0, 0, 0], ["F", "18h", 0.1206, 0.8794, 0.9517], ["F", "18h", 0.1378, 0.8622, 0.1975]], "relaxed_in": "r²SCAN+rVV10", "starting_structure": "a calculated one from the Alexandria database"}, "ground_state": {"method": "r²SCAN+rVV10", "program": "dft", "energy_above_hull_meV_per_atom": 69, "band_gap_eV": 0.0, "band_gap_with_spin_orbit_eV": 0.0, "magnetic_order": "ferromagnetic", "kind_of_order_is_decided_in_this_method": false}, "notes_on_the_results": {"notes": ["It is a half-metal in HSE06: the majority spin has a gap of 4.37 eV, with the Fermi level about 3.1 eV above the gap's lower edge.", "In r²SCAN+rVV10 it is a half-metal too.", "The remaining notes are on the crystal's structure and ground state.", "The magnetic order is undecided, since the lowest states are too close to rank with confidence.", "The ground state's Fermi level lies less than 0.1 eV above a gap of about 1.0 eV, with 1 electron between them for every 18 atoms, and about 0.8 eV below a gap of about 0.6 eV, with 2 holes between them for every 18 atoms."]}, "run_times": {"this_property": ["HSE06 single point with band energies (18 atoms, 4×4×4 k-mesh, bands at 3 k-points, spin-polarised): 86 s on 16 vCPUs (Intel Xeon).", "HSE06 single point with band energies (18 atoms, 4×4×4 k-mesh, bands at 3 k-points, spin-polarised): 60 s on 32 vCPUs (Intel Xeon).", "PBEsol+U single point, 2 runs (18 atoms, 16 k-points, spin-polarised): 11 to 12 s each on 4 vCPUs (Intel Xeon).", "PBEsol+U search for the lowest filling of the orbitals (18 atoms, 16 k-points, spin-polarised, light settings): 13 s on 4 vCPUs (Intel Xeon).", "Together these used 57 vCPU-minutes."]}}